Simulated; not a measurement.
{"subject": "Diffusion of Al along the Σ7 (0001) twist boundary of Ru (hcp)", "series": ["Solutes and the host's own atoms diffusing along the Σ7 (0001) twist boundary of Ru (hcp), in which the moving element changes", "Diffusion of Al along grain boundaries of Ru (hcp), in which the boundary changes", "Diffusion of Al along the Σ7 (0001) twist boundary of metals, in which the host changes"], "method": "Plane-wave PAW r²SCAN, at a cutoff of 450 eV, with no spin–orbit coupling, zero-point energy, tunnelling or entropy. The periodic cell has 252 sites and one defect, 12.4 Å from its images. Its size is fixed, as are the atoms at its second boundary, 12.9 Å away. The perfect crystal's cell has 96 sites, and meshes that are about as dense. A learned potential proposed the defect's forms and the hops between them, some of several atoms at once, within about 4.5 Å of the boundary. An optimiser of ours then relaxed on r²SCAN's forces the forms that might be lowest, and the forms and saddles of the lowest routes, aiming at 0.03 eV/Å, on 4 k-points and with a Gaussian smearing of 0.25 eV. Those runs had no spin. It passed by those of the host's hops that the potential, corrected by the case's DFT results, put about 0.3 eV or more under their route's top. Hops in which atoms pass from site to site in a ring round the cell were left out. Each relaxed hop was traced from end to end, in steps that move no atom by more than about 1 Å, so a short one may have no points but its ends and its top. No frequencies were calculated. Each energy is a single point on 20 k-points, with a search for lower electronic states, extrapolated from a smearing of 0.15 eV. There the program solves a few k-points and interpolates to the rest, and the search's trials take a coarser mesh. The other methods are such single points on r²SCAN's deciding structures, on 20 k-points, scaled to their own volume of Ru: PBEsol (360 eV, lengths × 0.9954) and RPBE (360 eV, lengths × 1.0116). Lengths, charges and moments are r²SCAN's. A route is a chain of hops that carries Al on without end, at least partly along the named direction, and its migration barrier is its highest point over that defect's lowest form. A guest and its vacancy or extra atom travel together, within about half the cell's width, so routes on which they part are left out. Each activation energy counts from the lowest state in its own cell, so where the boundary binds the mover it can have a higher one than the crystal and still carry more. An activation energy adds the cost of forming that defect from the lowest state of Al in the same cell, with the host's atoms taken from or given to the perfect crystal.", "known_errors": "In random cases without a gap, a second search, twice as hard and on another potential, changed the easiest direction's value by 0.03 eV on average (2% of the mean value), and by over 0.1 eV in 4 of 32, and the other direction's by 0.02 eV on average (1% of the mean value), and by over 0.1 eV in 3 of 32. In tests, mostly of metals' grain boundaries, a new search in a cell of about twice the area changed the easiest direction's value by 0.15 eV on average (8% of the mean value), and by over 0.1 eV in 7 of 12, and the other direction's by 0.13 eV on average (6% of the mean value), and by over 0.1 eV in 3 of 11. One ordered boundary or interface at 0 K isn't a real one, which is more disordered and has many routes.", "lab_check": "This sort missed its lab check, of activation energies in metals. Differences between guests in one metal were off by 0.41 eV, or 148% of their measured size. Differences between metals' self-diffusion were off by 0.50 eV, or 54% of their measured size. Most guests' measurements are of the triple product, which includes segregation, and were compared with the route's top over the guest in the perfect crystal. The median of three of our higher-energy boundaries stood for a polycrystal. Each was taken in its easiest direction, though a real polycrystal needs the harder ones too.", "clean_boundary": {"method": "r²SCAN", "crystal": "hcp", "sigma": 7, "disorientation_deg": 21.79, "energy_J_m2": 1.159, "excess_volume_A": 0.14, "work_of_separation_J_m2": 4.52, "roomiest_hole_radius_A": 1.98, "roomiest_hole_radius_in_the_bulk_A": 1.89, "repeat_in_coincidence_cells": 1, "found_by": "A search of 5,149 trials on interatomic potentials, ranked by the learned PET-MAD, varied the grains' slide, the boundary's number of atoms and its repeat, at the crystal's composition. r²SCAN relaxed the lowest candidates, and this is the lowest of those that ended soundly, or the simplest that ties with it. Another form lies within 3% of its energy."}, "in_the_perfect_crystal": [{"defect": "Al on a site", "searched": {"PET-MAD": {"starts": 5, "forms": 1}, "r²SCAN": {"forms": 1}}, "forms": [{"form": "A", "Al": {"neighbours_A": {"Ru": [2.66, 2.66, 2.67, 2.67, 2.67, 2.67, 2.72, 2.72, 2.72, 2.72, 2.72, 2.72]}, "next_atom_beyond_those_A": 3.78, "Voronoi_volume_A3": 13.8, "from_the_nearest_Ru_site_A": 0.0, "Bader_charge_e": 2.05}, "over_the_lowest_form_eV": {"r²SCAN": 0.0}}], "lowest_form_over_the_lowest_state_of_Al_here_eV": {"r²SCAN": 0.0, "PBEsol": 0.0, "RPBE": 0.0}}, {"defect": "Al in place of Ru, with one Ru vacancy", "searched": {"PET-MAD": {"starts": 40, "forms": 11, "paths": 29}, "r²SCAN": {"forms": 8, "paths": 3, "further_tops_looked_at": 2}}, "forms": [{"form": "A", "Al": {"neighbours_A": {"Ru": [2.63, 2.63, 2.67, 2.67, 2.69, 2.71, 2.71, 2.71, 2.71, 2.75, 2.76]}, "next_atom_beyond_those_A": 3.73, "Voronoi_volume_A3": 15.0, "from_the_nearest_Ru_site_A": 0.06, "Bader_charge_e": 1.97}, "emptiest_Ru_site_before_it_was_emptied": {"neighbours_A": {"Ru": [2.64, 2.64, 2.64, 2.64, 2.64, 2.64, 2.7, 2.7, 2.7, 2.7, 2.7, 2.7]}, "next_atom_beyond_those_A": 3.78, "Voronoi_volume_A3": 13.5}, "nearest_atom_to_that_site_now_A": 2.58, "Al_to_that_A": 2.58, "over_the_lowest_form_eV": {"r²SCAN": 0.0}}, {"form": "B", "Al": {"neighbours_A": {"Ru": [2.65, 2.65, 2.65, 2.65, 2.68, 2.68, 2.68, 2.73, 2.73, 2.75, 2.79]}, "next_atom_beyond_those_A": 3.73, "Voronoi_volume_A3": 15.0, "from_the_nearest_Ru_site_A": 0.04, "Bader_charge_e": 1.96}, "emptiest_Ru_site_before_it_was_emptied": {"neighbours_A": {"Ru": [2.64, 2.64, 2.64, 2.64, 2.64, 2.64, 2.7, 2.7, 2.7, 2.7, 2.7, 2.7]}, "next_atom_beyond_those_A": 3.78, "Voronoi_volume_A3": 13.5}, "nearest_atom_to_that_site_now_A": 2.61, "Al_to_that_A": 2.66, "over_the_lowest_form_eV": {"r²SCAN": 0.08}}], "lowest_form_over_the_lowest_state_of_Al_here_eV": {"r²SCAN": 2.63, "PBEsol": 2.81, "RPBE": 2.46}, "main_hops": [{"hop": 1, "between_forms": ["B", "B"], "atoms_that_move_A": [["Al", 2.62]], "Al_at_the_top": {"neighbours_A": {"Ru": [2.37, 2.44, 2.44, 2.53, 2.86, 2.86, 2.86, 2.86]}, "next_atom_beyond_those_A": 3.48, "Voronoi_volume_A3": 16.9, "Bader_charge_e": 2.01}, "top_over_its_two_ends_eV": {"r²SCAN": [0.86, 0.86]}, "top_over_the_lowest_form_eV": {"r²SCAN": 0.94}}, {"hop": 2, "between_forms": ["B", "B"], "atoms_that_move_A": [["Ru", 2.73]], "Ru_at_the_top": {"neighbours_A": {"Al": [2.4], "Ru": [2.45, 2.45, 2.56, 2.8, 2.8, 2.8, 2.81]}, "next_atom_beyond_those_A": 3.44, "Voronoi_volume_A3": 16.8, "Bader_charge_e": -0.35}, "top_over_its_two_ends_eV": {"r²SCAN": [2.04, 2.04]}, "top_over_the_lowest_form_eV": {"r²SCAN": 2.12}}, {"hop": 3, "between_forms": ["A", "B"], "atoms_that_move_A": [["Ru", 2.63]], "Ru_at_the_top": {"neighbours_A": {"Ru": [2.42, 2.47, 2.47], "Al": [2.46]}, "next_atom_beyond_those_A": 2.91, "Voronoi_volume_A3": 17.3, "Bader_charge_e": -0.31}, "top_over_its_two_ends_eV": {"r²SCAN": [2.12, 2.04]}, "top_over_the_lowest_form_eV": {"r²SCAN": 2.12}}], "lowest_route_in_any_direction": {"hops_in_a_repeat": 5, "repeat_A": 2.7, "highest_hop": 3, "migration_barrier_eV": {"r²SCAN": 2.12, "PBEsol": 2.23, "RPBE": 1.97}}}, {"defect": "Al as an interstitial, or on a site beside an interstitial Ru atom", "not_calculated": "The learned potential put this defect's forms, and any routes that it found, over 1 eV above another's."}], "at_the_boundary": [{"defect": "Al on a site", "searched": {"PET-MAD": {"starts": 22, "forms": 6}, "r²SCAN": {"forms": 3}}, "forms": [{"form": "A", "Al": {"height_A": 1.09, "neighbours_A": {"Ru": [2.57, 2.67, 2.68, 2.68, 2.68, 2.69, 2.7, 2.71, 2.77, 2.79, 2.8, 3.06]}, "next_atom_beyond_those_A": 3.41, "Voronoi_volume_A3": 14.3, "from_the_nearest_Ru_site_A": 0.08, "Bader_charge_e": 1.95}, "over_the_lowest_form_eV": {"r²SCAN": 0.0}}, {"form": "B", "Al": {"height_A": 1.16, "neighbours_A": {"Ru": [2.47, 2.59, 2.63, 2.63, 2.68, 2.71, 2.78, 2.79, 2.79, 2.8, 3.03]}, "next_atom_beyond_those_A": 3.26, "Voronoi_volume_A3": 14.4, "from_the_nearest_Ru_site_A": 0.07, "Bader_charge_e": 1.91}, "over_the_lowest_form_eV": {"r²SCAN": 0.06}}], "lowest_form_over_the_lowest_state_of_Al_here_eV": {"r²SCAN": 0.0, "PBEsol": 0.0, "RPBE": 0.0}}, {"defect": "Al in place of Ru, with one Ru vacancy", "searched": {"PET-MAD": {"starts": 192, "forms": 172, "paths": 349}, "r²SCAN": {"forms": 16, "paths": 9, "further_tops_looked_at": 7}}, "forms": [{"form": "A", "Al": {"height_A": 0.76, "neighbours_A": {"Ru": [2.74, 2.74, 2.75, 2.75, 2.75, 2.84, 2.9, 2.9, 2.91, 2.95, 3.06, 3.2]}, "next_atom_beyond_those_A": 3.58, "Voronoi_volume_A3": 17.9, "from_the_nearest_Ru_site_A": 0.44, "Bader_charge_e": 1.62}, "emptiest_Ru_site_before_it_was_emptied": {"height_A": 1.19, "neighbours_A": {"Ru": [2.48, 2.58, 2.58, 2.63, 2.63, 2.65, 2.73, 2.75, 2.75, 2.75]}, "next_atom_beyond_those_A": 3.11, "Voronoi_volume_A3": 14.1}, "nearest_atom_to_that_site_now_A": 2.05, "Al_to_that_A": 2.05, "over_the_lowest_form_eV": {"r²SCAN": 0.0}}, {"form": "B", "Al": {"height_A": 1.09, "neighbours_A": {"Ru": [2.57, 2.65, 2.67, 2.68, 2.68, 2.69, 2.71, 2.73, 2.75, 2.85, 3.08, 3.33]}, "next_atom_beyond_those_A": 3.72, "Voronoi_volume_A3": 15.4, "from_the_nearest_Ru_site_A": 0.09, "Bader_charge_e": 1.9}, "emptiest_Ru_site_before_it_was_emptied": {"height_A": 1.19, "neighbours_A": {"Ru": [2.48, 2.58, 2.58, 2.63, 2.63, 2.65, 2.73, 2.75, 2.75, 2.75]}, "next_atom_beyond_those_A": 3.11, "Voronoi_volume_A3": 14.1}, "nearest_atom_to_that_site_now_A": 2.35, "Al_to_that_A": 2.69, "over_the_lowest_form_eV": {"r²SCAN": 0.03}}, {"form": "C", "Al": {"height_A": 1.08, "neighbours_A": {"Ru": [2.55, 2.65, 2.7, 2.71, 2.71, 2.73, 2.76, 2.78, 2.79, 2.83, 2.94]}, "next_atom_beyond_those_A": 3.52, "Voronoi_volume_A3": 15.8, "from_the_nearest_Ru_site_A": 0.12, "Bader_charge_e": 1.87}, "emptiest_Ru_site_before_it_was_emptied": {"height_A": 1.19, "neighbours_A": {"Ru": [2.48, 2.58, 2.58, 2.63, 2.63, 2.65, 2.73, 2.75, 2.75, 2.75]}, "next_atom_beyond_those_A": 3.11, "Voronoi_volume_A3": 14.1}, "nearest_atom_to_that_site_now_A": 2.34, "Al_to_that_A": 2.56, "over_the_lowest_form_eV": {"r²SCAN": 0.04}}, {"form": "D", "Al": {"height_A": 1.08, "neighbours_A": {"Ru": [2.59, 2.67, 2.67, 2.68, 2.69, 2.69, 2.7, 2.72, 2.77, 2.8, 2.8, 3.05]}, "next_atom_beyond_those_A": 3.4, "Voronoi_volume_A3": 14.3, "from_the_nearest_Ru_site_A": 0.1, "Bader_charge_e": 1.95}, "emptiest_Ru_site_before_it_was_emptied": {"height_A": 1.19, "neighbours_A": {"Ru": [2.48, 2.58, 2.58, 2.63, 2.63, 2.65, 2.73, 2.75, 2.75, 2.75]}, "next_atom_beyond_those_A": 3.11, "Voronoi_volume_A3": 14.1}, "nearest_atom_to_that_site_now_A": 2.35, "Al_to_that_A": 6.4, "over_the_lowest_form_eV": {"r²SCAN": 0.13}}, {"form": "E", "Al": {"height_A": 1.1, "neighbours_A": {"Ru": [2.55, 2.64, 2.64, 2.67, 2.68, 2.68, 2.7, 2.72, 2.8, 2.83, 3.04]}, "next_atom_beyond_those_A": 3.4, "Voronoi_volume_A3": 15.1, "from_the_nearest_Ru_site_A": 0.07}, "emptiest_Ru_site_before_it_was_emptied": {"height_A": 1.19, "neighbours_A": {"Ru": [2.48, 2.58, 2.58, 2.63, 2.63, 2.65, 2.73, 2.75, 2.75, 2.75]}, "next_atom_beyond_those_A": 3.11, "Voronoi_volume_A3": 14.1}, "nearest_atom_to_that_site_now_A": 2.33, "Al_to_that_A": 2.75, "over_the_lowest_form_eV": {"r²SCAN": 0.13}}, {"form": "F", "Al": {"height_A": 1.11, "neighbours_A": {"Ru": [2.55, 2.66, 2.67, 2.68, 2.68, 2.69, 2.7, 2.72, 2.77, 2.79, 2.8, 3.04]}, "next_atom_beyond_those_A": 3.47, "Voronoi_volume_A3": 14.2, "from_the_nearest_Ru_site_A": 0.06}, "emptiest_Ru_site_before_it_was_emptied": {"height_A": 1.19, "neighbours_A": {"Ru": [2.48, 2.58, 2.58, 2.63, 2.63, 2.65, 2.73, 2.75, 2.75, 2.75]}, "next_atom_beyond_those_A": 3.11, "Voronoi_volume_A3": 14.1}, "nearest_atom_to_that_site_now_A": 2.34, "Al_to_that_A": 4.75, "over_the_lowest_form_eV": {"r²SCAN": 0.18}}, {"form": "G", "Al": {"height_A": 1.17, "neighbours_A": {"Ru": [2.46, 2.58, 2.62, 2.65, 2.7, 2.72, 2.72, 2.77, 2.77]}, "next_atom_beyond_those_A": 3.09, "Voronoi_volume_A3": 15.3, "from_the_nearest_Ru_site_A": 0.06, "Bader_charge_e": 1.87}, "emptiest_Ru_site_before_it_was_emptied": {"height_A": 1.16, "neighbours_A": {"Ru": [2.6, 2.61, 2.62, 2.63, 2.65, 2.7, 2.7, 2.72, 2.73, 2.74, 2.75]}, "next_atom_beyond_those_A": 3.11, "Voronoi_volume_A3": 14.0}, "nearest_atom_to_that_site_now_A": 2.51, "Al_to_that_A": 2.78, "over_the_lowest_form_eV": {"r²SCAN": 0.54}}], "lowest_form_over_the_lowest_state_of_Al_here_eV": {"r²SCAN": 1.73, "PBEsol": 1.83, "RPBE": 1.61}, "main_hops": [{"hop": 1, "between_forms": ["G", "E"], "atoms_that_move_A": [["Al", 2.78]], "Al_at_the_top": {"height_A": 1.16, "neighbours_A": {"Ru": [2.41, 2.45, 2.46, 2.52, 2.69]}, "next_atom_beyond_those_A": 2.96, "Voronoi_volume_A3": 17.3, "Bader_charge_e": 1.9}, "top_over_its_two_ends_eV": {"r²SCAN": [0.62, 1.04]}, "top_over_the_lowest_form_eV": {"r²SCAN": 1.17}}, {"hop": 2, "between_forms": ["one that isn't listed", "G"], "atoms_that_move_A": [["Ru", 2.51]], "Ru_at_the_top": {"height_A": 1.03, "neighbours_A": {"Ru": [2.41, 2.5, 2.56, 2.71, 2.79, 2.93], "Al": [2.53]}, "next_atom_beyond_those_A": 3.08, "Voronoi_volume_A3": 17.1, "Bader_charge_e": -0.26}, "top_over_the_lowest_form_eV": {"r²SCAN": 1.58}}, {"hop": 3, "between_forms": ["one that isn't listed", "one that isn't listed"], "atoms_that_move_A": [["Ru", 2.48]], "Ru_at_the_top": {"height_A": 0.93, "neighbours_A": {"Ru": [2.45, 2.46, 2.5, 2.58, 2.65, 2.74, 3.0]}, "next_atom_beyond_those_A": 3.12, "Voronoi_volume_A3": 17.1, "Bader_charge_e": 0.03}, "top_over_the_lowest_form_eV": {"r²SCAN": 1.6}}, {"hop": 4, "between_forms": ["F", "D"], "atoms_that_move_A": [["Ru", 2.76]], "Ru_at_the_top": {"height_A": 0.89, "neighbours_A": {"Ru": [2.38, 2.49, 2.51, 2.54, 2.54]}, "next_atom_beyond_those_A": 3.02, "Voronoi_volume_A3": 16.9, "Bader_charge_e": 0.03}, "top_over_its_two_ends_eV": {"r²SCAN": [1.45, 1.5]}, "top_over_the_lowest_form_eV": {"r²SCAN": 1.63}}, {"hop": 5, "between_forms": ["one that isn't listed", "one that isn't listed"], "atoms_that_move_A": [["Ru", 2.68]], "Ru_at_the_top": {"height_A": 0.93, "neighbours_A": {"Ru": [2.42, 2.45, 2.55, 2.56, 2.63, 2.76, 2.93]}, "next_atom_beyond_those_A": 3.11, "Voronoi_volume_A3": 17.0, "Bader_charge_e": 0.03}, "top_over_the_lowest_form_eV": {"r²SCAN": 1.63}}], "lowest_route_along_[3-1-20]": {"hops_in_a_repeat": 14, "repeat_A": {"[3-1-20]": 6.2, "[-15-40]": 3.58}, "highest_hop": 5, "migration_barrier_eV": {"r²SCAN": 1.63, "PBEsol": 1.8, "RPBE": 1.54}}, "lowest_route_along_[-15-40]": {"hops_in_a_repeat": 14, "repeat_A": {"[3-1-20]": 6.2, "[-15-40]": 3.58}, "highest_hop": 5, "migration_barrier_eV": {"r²SCAN": 1.63, "PBEsol": 1.8, "RPBE": 1.54}}}, {"defect": "Al as an interstitial, or on a site beside an interstitial Ru atom", "not_calculated": "The learned potential put this defect's forms, and any routes that it found, over 1 eV above another's."}], "result": {"in the perfect crystal": {"carried_in_r²SCAN_by": "Al in place of Ru, with one Ru vacancy", "activation_energy_eV": {"r²SCAN": 4.75, "PBEsol": 5.04, "RPBE": 4.43}}, "along [3-1-20]": {"carried_in_r²SCAN_by": "Al in place of Ru, with one Ru vacancy", "activation_energy_eV": {"r²SCAN": 3.36, "PBEsol": 3.63, "RPBE": 3.15}}, "along [-15-40]": {"carried_in_r²SCAN_by": "Al in place of Ru, with one Ru vacancy", "activation_energy_eV": {"r²SCAN": 3.36, "PBEsol": 3.63, "RPBE": 3.15}}, "easiest_top_over_the_lowest_state_in_the_perfect_crystal_eV": {"r²SCAN": 2.79, "PBEsol": 3.05, "RPBE": 2.63}, "easiest_direction_less_the_perfect_crystal_eV": {"r²SCAN": -1.4, "PBEsol": -1.41, "RPBE": -1.29}, "with_the_segregation_energy_counted": {"about": "That difference plus the segregation energy is the change in the activation energy of the flux of Al, while it's dilute and in equilibrium with the perfect crystal. A strongly bound one soon fills its sites, and then gains less.", "easiest_direction_less_the_perfect_crystal_eV": {"r²SCAN": -1.96, "PBEsol": -1.99, "RPBE": -1.81}, "agreement": "The methods agree on the sign. In r²SCAN, PBEsol and RPBE that flux has a lower activation energy along the boundary. They span 0.18 eV, or 9% of the largest."}, "log10_rates": {"about": "The common logarithm of (kT/h) exp(−E/kT), per second, with that activation energy as E. The prefactor is assumed, and entropies and correlation are left out, so it may be off by a few powers of ten.", "at_100_C": {"easiest direction": {"r²SCAN": -32.5, "PBEsol": -36.1, "RPBE": -29.7, "spread": 6.4}, "perfect crystal": {"r²SCAN": -51.3, "PBEsol": -55.2, "RPBE": -46.9, "spread": 8.3}}, "at_400_C": {"easiest direction": {"r²SCAN": -12.0, "PBEsol": -14.0, "RPBE": -10.4, "spread": 3.6}, "perfect crystal": {"r²SCAN": -22.4, "PBEsol": -24.6, "RPBE": -20.0, "spread": 4.6}}}}, "structures": {"of": "Al in place of Ru, with one Ru vacancy, at the boundary, relaxed in r²SCAN", "cell_A": [[12.3917, 0.0, 0.0], [-6.1959, 10.7316, 0.0], [0.0, 0.0, 25.8435]], "boundary_at_z_A": 12.92, "symbols": "Ru Ru Ru Ru Ru Ru Ru Ru Ru Ru Ru Ru Ru Ru Ru Ru Ru Ru Ru Ru Ru Ru Ru Ru Ru Ru Ru Ru Ru Ru Ru Ru Ru Ru Ru Ru Ru Ru Ru Ru Ru Ru Ru Ru Ru Ru Ru Ru Ru Ru Ru Ru Ru Ru Ru Ru Ru Ru Ru Ru Ru Ru Ru Ru Ru Ru Ru Ru Ru Ru Ru Ru Ru Ru Ru Ru Ru Ru Ru Ru Ru Ru Ru Ru Ru Ru Ru Ru Ru Ru Ru Ru Ru Ru Ru Ru Ru Ru Ru Ru Ru Ru Ru Ru Ru Ru Ru Ru Ru Ru Ru Ru Ru Ru Ru Ru Ru Ru Ru Ru Ru Ru Ru Ru Ru Ru Ru Ru Ru Ru Ru Ru Ru Ru Ru Ru Ru Ru Ru Ru Ru Ru Ru Ru Ru Ru Ru Ru Ru Ru Ru Ru Ru Ru Ru Ru Ru Ru Ru Ru Ru Ru Ru Ru Ru Ru Ru Ru Ru Ru Ru Ru Ru Ru Ru Ru Ru Ru Ru Ru Ru Ru Ru Ru Ru Ru Ru Ru Ru Ru Ru Ru Ru Ru Ru Ru Ru Ru Ru Ru Ru Ru Ru Ru Ru Ru Ru Ru Ru Ru Ru Ru Ru Ru Ru Ru Ru Ru Ru Ru Ru Ru Ru Ru Ru Ru Ru Ru Ru Ru Ru Ru Ru Ru Ru Ru Ru Ru Ru Ru Ru Ru Ru Ru Ru Ru Ru Ru Ru Ru Al", "lowest_form_A": [[2.06, 3.58, 1.09], [-0.6, 4.1, 1.16], [-2.34, 2.05, 1.16], [-3.25, 4.58, 1.16], [0.36, 1.55, 1.19], [1.16, 6.06, 1.19], [4.67, 3.12, 1.19], [-4.67, 3.12, 24.66], [-0.36, 1.55, 24.66], [-1.16, 6.06, 24.66], [2.34, 2.05, 24.69], [3.25, 4.58, 24.69], [0.6, 4.1, 24.69], [-2.06, 3.58, 24.75], [8.26, 7.15, 1.09], [5.6, 7.68, 1.16], [3.85, 5.62, 1.16], [2.94, 8.16, 1.16], [6.56, 5.12, 1.19], [7.35, 9.64, 1.19], [10.87, 6.7, 1.19], [1.52, 6.7, 24.66], [5.83, 5.12, 24.66], [5.04, 9.64, 24.66], [8.54, 5.62, 24.69], [9.45, 8.16, 24.69], [6.8, 7.68, 24.69], [4.13, 7.15, 24.75], [2.06, 10.73, 1.09], [-0.6, 11.26, 1.16], [-2.34, 9.2, 1.16], [-3.25, 11.74, 1.16], [0.36, 8.7, 1.19], [1.16, 13.22, 1.19], [4.67, 10.27, 1.19], [-4.67, 10.27, 24.66], [-0.36, 8.7, 24.66], [-1.16, 13.22, 24.66], [2.34, 9.2, 24.69], [3.25, 11.74, 24.69], [0.6, 11.26, 24.69], [-2.06, 10.73, 24.75], [-4.7, 4.07, 3.26], [-1.17, 1.04, 3.26], [-0.31, 5.62, 3.27], [3.24, 2.55, 3.26], [0.6, 3.08, 3.26], [2.37, 5.11, 3.26], [-2.06, 3.58, 3.3], [2.08, 3.58, 5.38], [-2.35, 2.05, 5.38], [-0.58, 4.09, 5.38], [-3.23, 4.6, 5.4], [0.32, 1.53, 5.39], [1.19, 6.12, 5.4], [4.73, 3.07, 5.4], [-0.28, 5.62, 7.55], [-1.16, 1.03, 7.53], [-4.69, 4.08, 7.54], [2.38, 5.11, 7.54], [0.61, 3.07, 7.54], [3.26, 2.56, 7.54], [-2.04, 3.58, 7.56], [2.08, 3.58, 9.63], [-3.2, 4.61, 9.68], [-0.55, 4.11, 9.68], [-2.33, 2.05, 9.67], [4.74, 3.08, 9.66], [1.19, 6.11, 9.65], [0.34, 1.54, 9.66], [-1.12, 1.08, 11.72], [-4.64, 4.03, 11.74], [0.65, 3.03, 11.81], [2.39, 5.11, 11.76], [3.29, 2.59, 11.76], [-2.08, 3.54, 11.85], [2.07, 3.54, 14.0], [-2.37, 5.11, 14.11], [-3.29, 2.59, 14.08], [-0.64, 3.04, 14.06], [4.65, 4.03, 14.1], [1.12, 1.07, 14.12], [-0.34, 1.54, 16.18], [-1.17, 6.1, 16.19], [-4.74, 3.08, 16.18], [3.2, 4.61, 16.16], [0.55, 4.12, 16.16], [2.33, 2.05, 16.18], [-2.08, 3.58, 16.22], [2.04, 3.58, 18.27], [-3.27, 2.56, 18.3], [-0.6, 3.07, 18.3], [-2.38, 5.11, 18.3], [1.15, 1.02, 18.31], [0.28, 5.62, 18.3], [4.69, 4.08, 18.3], [-1.19, 6.12, 20.45], [-0.32, 1.53, 20.45], [-4.73, 3.07, 20.45], [3.23, 4.6, 20.44], [0.58, 4.09, 20.46], [2.35, 2.05, 20.46], [-2.08, 3.58, 20.46], [2.06, 3.58, 22.54], [-3.24, 2.55, 22.58], [-0.6, 3.08, 22.59], [-2.38, 5.11, 22.59], [0.31, 5.62, 22.58], [1.16, 1.04, 22.59], [4.7, 4.07, 22.58], [1.49, 7.65, 3.26], [5.03, 4.62, 3.26], [5.89, 9.2, 3.26], [9.44, 6.13, 3.26], [6.8, 6.65, 3.26], [8.57, 8.68, 3.26], [4.14, 7.15, 3.3], [8.28, 7.15, 5.37], [3.85, 5.62, 5.38], [5.62, 7.66, 5.38], [2.97, 8.18, 5.38], [6.51, 5.11, 5.39], [7.39, 9.7, 5.39], [10.93, 6.65, 5.4], [5.92, 9.2, 7.53], [5.04, 4.61, 7.53], [1.5, 7.66, 7.53], [8.58, 8.68, 7.55], [6.81, 6.64, 7.54], [9.47, 6.14, 7.55], [4.15, 7.16, 7.56], [8.29, 7.15, 9.63], [2.99, 8.18, 9.66], [5.64, 7.66, 9.66], [3.86, 5.63, 9.65], [10.96, 6.64, 9.71], [7.4, 9.7, 9.67], [6.54, 5.11, 9.67], [5.87, 9.19, 11.73], [5.06, 4.68, 11.74], [1.56, 7.6, 11.75], [6.84, 6.63, 11.77], [8.56, 8.69, 11.76], [9.45, 6.14, 11.8], [4.14, 7.16, 11.82], [8.24, 7.16, 14.02], [3.83, 8.69, 14.08], [2.91, 6.15, 14.05], [5.53, 6.61, 14.07], [10.83, 7.57, 14.11], [6.52, 9.18, 14.12], [7.34, 4.68, 14.11], [5.86, 5.11, 16.18], [5.0, 9.7, 16.18], [1.42, 6.63, 16.13], [9.4, 8.18, 16.18], [6.75, 7.65, 16.18], [8.53, 5.63, 16.19], [4.1, 7.16, 16.21], [8.24, 7.16, 18.28], [2.92, 6.14, 18.29], [5.58, 6.64, 18.3], [3.81, 8.68, 18.29], [7.35, 4.6, 18.32], [6.47, 9.2, 18.31], [10.89, 7.66, 18.31], [5.0, 9.7, 20.45], [5.88, 5.11, 20.45], [1.46, 6.65, 20.44], [9.43, 8.18, 20.46], [6.77, 7.66, 20.46], [8.54, 5.62, 20.46], [4.12, 7.15, 20.48], [8.25, 7.15, 22.54], [2.95, 6.13, 22.59], [5.6, 6.65, 22.59], [3.82, 8.68, 22.58], [6.5, 9.2, 22.59], [7.36, 4.62, 22.59], [10.9, 7.65, 22.59], [-4.7, 11.23, 3.26], [-1.16, 8.19, 3.25], [-0.31, 12.78, 3.26], [3.24, 9.7, 3.26], [0.6, 10.23, 3.26], [2.37, 12.26, 3.26], [-2.06, 10.73, 3.3], [2.08, 10.73, 5.37], [-2.35, 9.2, 5.38], [-0.58, 11.24, 5.38], [-3.23, 11.75, 5.38], [0.31, 8.69, 5.41], [1.19, 13.28, 5.4], [4.73, 10.23, 5.39], [-0.28, 12.78, 7.53], [-1.16, 8.17, 7.54], [-4.7, 11.24, 7.53], [2.38, 12.26, 7.54], [0.61, 10.22, 7.55], [3.26, 9.71, 7.54], [-2.04, 10.73, 7.56], [2.09, 10.73, 9.63], [-3.21, 11.76, 9.66], [-0.57, 11.23, 9.66], [-2.34, 9.2, 9.68], [4.74, 10.24, 9.66], [1.2, 13.27, 9.67], [0.34, 8.68, 9.68], [-0.32, 12.76, 11.73], [-1.12, 8.27, 11.78], [-4.65, 11.21, 11.73], [0.62, 10.21, 11.77], [2.4, 12.28, 11.76], [3.28, 9.72, 11.76], [-2.03, 10.71, 11.83], [2.02, 10.7, 14.02], [-2.41, 12.29, 14.08], [-3.27, 9.71, 14.08], [-0.62, 10.21, 14.07], [4.65, 11.22, 14.11], [0.32, 12.76, 14.12], [1.13, 8.26, 14.08], [-0.34, 8.67, 16.16], [-1.2, 13.27, 16.18], [-4.73, 10.23, 16.18], [3.2, 11.76, 16.18], [0.57, 11.23, 16.18], [2.34, 9.2, 16.17], [-2.09, 10.73, 16.22], [2.04, 10.73, 18.28], [-3.26, 9.71, 18.3], [-0.61, 10.22, 18.3], [-2.38, 12.26, 18.3], [1.16, 8.17, 18.3], [0.28, 12.78, 18.32], [4.69, 11.24, 18.31], [-1.19, 13.28, 20.45], [-0.31, 8.68, 20.44], [-4.73, 10.22, 20.45], [3.23, 11.75, 20.46], [0.58, 11.24, 20.46], [2.35, 9.2, 20.46], [-2.08, 10.73, 20.48], [2.06, 10.73, 22.54], [-3.24, 9.7, 22.59], [-0.6, 10.23, 22.58], [-2.38, 12.26, 22.59], [0.31, 12.77, 22.59], [1.16, 8.19, 22.59], [4.7, 11.23, 22.59], [-0.28, 5.59, 12.16]], "top_of_the_easiest_route_A": [[2.06, 3.58, 1.09], [-0.6, 4.1, 1.16], [-2.34, 2.05, 1.16], [-3.25, 4.58, 1.16], [0.36, 1.55, 1.19], [1.16, 6.06, 1.19], [4.67, 3.12, 1.19], [-4.67, 3.12, 24.66], [-0.36, 1.55, 24.66], [-1.16, 6.06, 24.66], [2.34, 2.05, 24.69], [3.25, 4.58, 24.69], [0.6, 4.1, 24.69], [-2.06, 3.58, 24.75], [8.26, 7.15, 1.09], [5.6, 7.68, 1.16], [3.85, 5.62, 1.16], [2.94, 8.16, 1.16], [6.56, 5.12, 1.19], [7.35, 9.64, 1.19], [10.87, 6.7, 1.19], [1.52, 6.7, 24.66], [5.83, 5.12, 24.66], [5.04, 9.64, 24.66], [8.54, 5.62, 24.69], [9.45, 8.16, 24.69], [6.8, 7.68, 24.69], [4.13, 7.15, 24.75], [2.06, 10.73, 1.09], [-0.6, 11.26, 1.16], [-2.34, 9.2, 1.16], [-3.25, 11.74, 1.16], [0.36, 8.7, 1.19], [1.16, 13.22, 1.19], [4.67, 10.27, 1.19], [-4.67, 10.27, 24.66], [-0.36, 8.7, 24.66], [-1.16, 13.22, 24.66], [2.34, 9.2, 24.69], [3.25, 11.74, 24.69], [0.6, 11.26, 24.69], [-2.06, 10.73, 24.75], [-4.72, 4.06, 3.26], [-1.18, 1.03, 3.25], [-0.33, 5.61, 3.25], [3.23, 2.54, 3.25], [0.58, 3.07, 3.27], [2.36, 5.09, 3.26], [-2.08, 3.57, 3.3], [2.04, 3.56, 5.39], [-2.38, 2.03, 5.4], [-0.61, 4.07, 5.4], [-3.27, 4.58, 5.39], [0.28, 1.52, 5.39], [1.15, 6.11, 5.4], [4.69, 3.06, 5.41], [-0.33, 5.6, 7.54], [-1.22, 1.0, 7.52], [-4.77, 4.06, 7.55], [2.33, 5.1, 7.54], [0.56, 3.04, 7.57], [3.2, 2.52, 7.56], [-2.1, 3.55, 7.56], [2.04, 3.58, 9.64], [-3.29, 4.57, 9.67], [-0.63, 4.05, 9.67], [-2.41, 2.02, 9.67], [4.63, 3.07, 9.72], [1.14, 6.04, 9.67], [0.27, 1.5, 9.65], [-0.48, 5.58, 11.8], [-1.21, 1.05, 11.75], [-4.7, 3.99, 11.77], [3.74, 4.7, 11.99], [3.13, 2.34, 11.78], [-2.18, 3.56, 11.82], [2.14, 3.62, 13.97], [-2.29, 5.14, 14.07], [-3.21, 2.59, 14.08], [-0.56, 3.1, 14.05], [4.86, 4.1, 14.06], [0.41, 5.68, 14.08], [1.21, 1.13, 14.08], [-0.26, 1.57, 16.17], [-1.12, 6.15, 16.18], [-4.66, 3.12, 16.18], [3.3, 4.63, 16.13], [0.65, 4.12, 16.14], [2.42, 2.1, 16.14], [-2.01, 3.61, 16.21], [2.1, 3.61, 18.27], [-3.21, 2.58, 18.3], [-0.55, 3.1, 18.29], [-2.32, 5.13, 18.3], [1.22, 1.06, 18.3], [0.34, 5.64, 18.31], [4.75, 4.11, 18.31], [-1.15, 6.14, 20.45], [-0.28, 1.55, 20.44], [-4.69, 3.09, 20.45], [3.27, 4.62, 20.46], [0.62, 4.1, 20.45], [2.38, 2.06, 20.45], [-2.04, 3.59, 20.48], [2.08, 3.58, 22.54], [-3.22, 2.56, 22.59], [-0.58, 3.08, 22.58], [-2.36, 5.11, 22.58], [0.32, 5.63, 22.59], [1.18, 1.05, 22.58], [4.72, 4.08, 22.58], [1.47, 7.64, 3.25], [5.01, 4.61, 3.26], [5.87, 9.19, 3.26], [9.42, 6.12, 3.26], [6.77, 6.64, 3.25], [8.55, 8.67, 3.26], [4.12, 7.15, 3.3], [8.24, 7.14, 5.36], [3.81, 5.61, 5.38], [5.58, 7.64, 5.39], [2.92, 8.16, 5.39], [6.48, 5.09, 5.39], [7.35, 9.68, 5.39], [10.89, 6.63, 5.39], [5.86, 9.17, 7.53], [4.98, 4.58, 7.55], [1.44, 7.63, 7.54], [8.52, 8.65, 7.54], [6.75, 6.6, 7.54], [9.4, 6.1, 7.55], [4.1, 7.15, 7.53], [8.21, 7.11, 9.62], [2.91, 8.14, 9.68], [5.56, 7.61, 9.67], [3.79, 5.6, 9.61], [10.87, 6.62, 9.66], [7.31, 9.64, 9.64], [6.42, 5.05, 9.71], [5.76, 9.14, 11.74], [1.46, 7.53, 11.75], [6.73, 6.57, 11.78], [8.44, 8.61, 11.77], [9.4, 6.1, 11.75], [4.08, 7.24, 11.82], [8.29, 7.19, 14.02], [3.91, 8.74, 14.06], [2.97, 6.22, 14.0], [5.67, 6.69, 14.1], [10.94, 7.67, 14.12], [6.62, 9.23, 14.09], [7.42, 4.71, 14.11], [5.94, 5.16, 16.18], [5.07, 9.72, 16.18], [1.53, 6.68, 16.18], [9.47, 8.21, 16.18], [6.84, 7.7, 16.18], [8.62, 5.66, 16.18], [4.15, 7.18, 16.18], [8.3, 7.18, 18.29], [2.99, 6.15, 18.28], [5.64, 6.68, 18.3], [3.87, 8.71, 18.3], [7.41, 4.63, 18.31], [6.54, 9.23, 18.31], [10.95, 7.68, 18.31], [5.04, 9.72, 20.45], [5.92, 5.13, 20.44], [1.5, 6.66, 20.45], [9.46, 8.2, 20.46], [6.81, 7.68, 20.46], [8.58, 5.64, 20.46], [4.15, 7.17, 20.47], [8.27, 7.16, 22.54], [2.97, 6.14, 22.58], [5.62, 6.66, 22.59], [3.84, 8.69, 22.59], [6.52, 9.2, 22.59], [7.38, 4.62, 22.59], [10.92, 7.66, 22.59], [-4.72, 11.22, 3.25], [-1.18, 8.19, 3.26], [-0.33, 12.77, 3.26], [3.22, 9.7, 3.26], [0.58, 10.22, 3.26], [2.36, 12.25, 3.26], [-2.08, 10.73, 3.3], [2.04, 10.72, 5.37], [-2.39, 9.18, 5.38], [-0.61, 11.23, 5.39], [-3.27, 11.74, 5.39], [0.28, 8.67, 5.4], [1.15, 13.27, 5.41], [4.69, 10.21, 5.39], [-0.35, 12.75, 7.54], [-1.21, 8.15, 7.53], [-4.76, 11.2, 7.52], [2.32, 12.25, 7.55], [0.55, 10.2, 7.54], [3.2, 9.69, 7.54], [-2.1, 10.7, 7.56], [2.02, 10.71, 9.62], [-3.31, 11.67, 9.66], [-0.64, 11.19, 9.67], [-2.42, 9.16, 9.65], [4.67, 10.21, 9.66], [1.11, 13.24, 9.68], [0.26, 8.65, 9.66], [-0.45, 12.71, 11.76], [-1.21, 8.15, 11.72], [-4.73, 11.07, 11.75], [0.56, 10.14, 11.76], [2.28, 12.24, 11.78], [3.21, 9.7, 11.75], [-2.1, 10.68, 11.83], [2.1, 10.76, 14.02], [-2.26, 12.28, 14.06], [-3.2, 9.74, 14.06], [-0.54, 10.24, 14.1], [4.73, 11.25, 14.13], [0.41, 12.81, 14.1], [1.22, 8.26, 14.12], [-0.26, 8.72, 16.18], [-1.12, 13.31, 16.17], [-4.66, 10.28, 16.16], [3.28, 11.78, 16.19], [0.63, 11.27, 16.17], [2.42, 9.24, 16.19], [-2.02, 10.76, 16.21], [2.1, 10.76, 18.28], [-3.21, 9.74, 18.3], [-0.56, 10.25, 18.3], [-2.33, 12.29, 18.3], [1.22, 8.2, 18.31], [0.33, 12.8, 18.31], [4.76, 11.26, 18.31], [-1.15, 13.3, 20.45], [-0.28, 8.7, 20.45], [-4.7, 10.25, 20.45], [3.27, 11.77, 20.46], [0.61, 11.26, 20.46], [2.38, 9.22, 20.46], [-2.04, 10.75, 20.48], [2.08, 10.74, 22.54], [-3.23, 9.72, 22.58], [-0.58, 10.24, 22.59], [-2.36, 12.27, 22.58], [0.32, 12.78, 22.59], [1.18, 8.2, 22.59], [4.72, 11.23, 22.59], [0.63, 3.06, 11.8]]}, "run_times": ["search for forms and paths on the learned potential PET-MAD, 15 runs (95 to 252 atoms): 2 to 2,809 s each on 8 vCPUs (AMD EPYC, Intel Xeon).", "search for forms and paths on the learned potential PET-MAD, 2 runs (251 to 253 atoms): 3,388 to 11,485 s each on 16 vCPUs (AMD EPYC, Intel Xeon).", "force constants on the learned potential PET-MAD, from which DFT's optimiser starts, 10 runs (251 to 252 atoms): 94 to 728 s each on 8 vCPUs (AMD EPYC, Intel Xeon).", "r²SCAN relaxations of forms, paths and saddles in the DFT code, 12 runs (251 to 252 atoms): 19 to 152 s each on one H100.", "r²SCAN single point, with a search for lower electronic states, in the DFT code, 14 runs (251 to 252 atoms): 85 to 131 s each on one H100.", "PBEsol stresses of the perfect crystal, for its lattice, in the DFT code (2 atoms): 13 s on 16 vCPUs (AMD EPYC).", "PBEsol single point, with a search for lower electronic states, in the DFT code, 5 runs (251 to 252 atoms): 43 to 53 s each on one H100.", "RPBE stresses of the perfect crystal, for its lattice, in the DFT code (2 atoms): 13 s on 16 vCPUs (AMD EPYC).", "RPBE single point, with a search for lower electronic states, in the DFT code, 5 runs (251 to 252 atoms): 44 to 56 s each on one H100.", "r²SCAN single point, with a search for lower electronic states, in the DFT code (252 atoms): 91 s on one H200.", "PBEsol single point, with a search for lower electronic states, in the DFT code (252 atoms): 43 s on one H200.", "RPBE single point, with a search for lower electronic states, in the DFT code (252 atoms): 50 s on one H200.", "r²SCAN relaxations of forms, paths and saddles in the DFT code, 12 runs (95 to 96 atoms): 205 to 770 s each on 8 vCPUs (AMD EPYC 9755, Intel Xeon Platinum 8488C).", "r²SCAN single point, with a search for lower electronic states, in the DFT code, 7 runs (95 to 96 atoms): 676 to 1,257 s each on 8 vCPUs (AMD EPYC, AMD EPYC 9755).", "PBEsol single point, with a search for lower electronic states, in the DFT code, 5 runs (95 to 96 atoms): 238 to 498 s each on 8 vCPUs (AMD EPYC, AMD EPYC 9755).", "RPBE single point, with a search for lower electronic states, in the DFT code, 5 runs (95 to 96 atoms): 251 to 616 s each on 8 vCPUs (AMD EPYC, AMD EPYC 9755)."]}